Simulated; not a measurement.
{"formula": "Ba2In4Ga3Ge", "space_group": "P-4m2", "property": "electric field gradients and quadrupole couplings", "method": {"name": "r²SCAN", "program": "dft", "known_error": "In our tests on 74 crystals, 83 quadrupole couplings of various elements lay typically 10% from the measured ones, and within 25% four times in five, though small ones can be far off."}, "notes": ["The gradients are for atoms at rest. Vzz is the tensor's principal value of largest size. A coupling is the size of eQVzz/h, for the isotope's tabulated quadrupole moment Q (Stone, IAEA, INDC(NDS)-0833, 2021). A site's number counts its element's sites in the structure's order.", "Spin–orbit coupling is left out, which can move the gradients at and beside In. In our tests it moved some heavy elements' by next to nothing, and Bi's in Bi₂Se₃ by over half."], "values": {"sites": {"Ba": {"Vzz_1e21_V_per_m2": 2.11, "asymmetry": 0.6, "isotope": "137Ba", "quadrupole_coupling_size_MHz": 12.0, "highest_NQR_line_MHz": 6.36}, "In1": {"Vzz_1e21_V_per_m2": -8.62, "asymmetry": 0.0, "isotope": "115In", "quadrupole_coupling_size_MHz": 161, "highest_NQR_line_MHz": 26.8}, "In2": {"Vzz_1e21_V_per_m2": -9.1, "asymmetry": 0.0, "isotope": "115In", "quadrupole_coupling_size_MHz": 170, "highest_NQR_line_MHz": 28.3}, "In3": {"Vzz_1e21_V_per_m2": 5.68, "asymmetry": 0.23, "isotope": "115In", "quadrupole_coupling_size_MHz": 106, "highest_NQR_line_MHz": 17.6}, "Ga1": {"Vzz_1e21_V_per_m2": -6.4, "asymmetry": 0.0, "Vzz_axis": "along c", "isotope": "69Ga", "quadrupole_coupling_size_MHz": 26.5, "highest_NQR_line_MHz": 13.2}, "Ga2": {"Vzz_1e21_V_per_m2": -1.12, "asymmetry": 0.03, "Vzz_axis": "along c (towards a neighbouring In)", "isotope": "69Ga", "quadrupole_coupling_size_MHz": 4.64, "highest_NQR_line_MHz": 2.32}, "Ge": {"Vzz_1e21_V_per_m2": -9.88, "asymmetry": 0.0, "isotope": "73Ge", "quadrupole_coupling_size_MHz": 46.8, "highest_NQR_line_MHz": 7.81}}}, "structure": {"cell": {"a": 4.874, "c": 11.151}, "sites": [["Ba", "2g", 0, 0.5, 0.2572], ["In", "1a", 0, 0, 0], ["In", "1b", 0.5, 0.5, 0], ["In", "2g", 0, 0.5, 0.6252], ["Ga", "1c", 0.5, 0.5, 0.5], ["Ga", "2g", 0, 0.5, 0.8682], ["Ge", "1d", 0, 0, 0.5]], "relaxed_in": "r²SCAN", "starting_structure": "a calculated one from the Alexandria database"}, "ground_state": {"method": "r²SCAN", "program": "dft", "energy_above_hull_meV_per_atom": 40, "magnetic_order": "none"}, "notes_on_the_results": {"notes": ["By Löwdin's projections, Ga1's p orbital along the axis of Vzz holds 0.78 electrons, and the two across it 0.62 each on average; Ga2's p orbital along the axis of Vzz holds 0.75 electrons, and the two across it 0.75 each on average. These counts move charge from anions to cations, so they compare only between sites with like neighbours, and to about 0.03 electron. In our tests an imbalance of under 0.2 electron followed the gradient poorly.", "At Ba, In1, In2, In3 and Ge, a coarser mesh of k-points may change the gradient by up to a quarter, or by 0.04 × 10²¹ V/m² where it is small."]}, "run_times": {"this_property": ["r²SCAN single point with electric field gradients (10 atoms, 1,440 k-points): 29 s on 16 vCPUs (AMD EPYC).", "r²SCAN single point with electric field gradients (10 atoms, 648 k-points): 33 s on 4 vCPUs (AMD EPYC).", "r²SCAN single point (10 atoms, 300 k-points): 39 s on 4 vCPUs (AMD EPYC).", "Together these used 13 vCPU-minutes."]}}